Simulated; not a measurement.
{"formula": "Y2PdCu3", "space_group": "Fmmm", "property": "optical response and colour of a metal", "method": {"name": "r²SCAN", "program": "dft", "known_error": "In our tests on 21 metals, its reflectance near 633 nm missed the measured one by 4 percentage points in the median, but by 19 to 28 in copper, TiN and AuAl₂, and in an earlier test by 38 in VN."}, "notes": ["The spectrum is that of independent particles, without local fields or spin–orbit coupling. The free electrons' damping isn't calculated, but taken as 0.1 eV. The transitions between bands are smeared by 0.1 eV, and their lifetimes, which would smooth peaks and dips, are left out.", "A reflectance is a flat surface's at normal incidence, and the colour is that of its mirror reflection in daylight. They and ε are means over polarisations. The film is free-standing and has that mean ε, and the sunlight is AM1.5G. The sphere is far smaller than the wavelength, and a value for a range is a mean over photon energy. The dip is the lowest clear local minimum from 390 to 750 nm, and its place is only rough.", "r²SCAN puts the filled d bands of Cu too high, so any transitions from them begin too low, in a true metal by some tenths of an eV.", "The lowest plasmon is taken as the first energy at which ε₁ rises through zero with an ε₂ under 2, or under 5 if that zero is sharp. The strongest peak of energy loss can lie far higher. Over 8 eV ε₁ often grazes zero, so the plasmon can be many eV wide, and another zero could have counted. Its energy hasn't been tested against measurement."], "structure": {"cell": {"a": 7.17, "b": 8.552, "c": 14.631}, "sites": [["Y", "8f", 0.25, 0.25, 0.25], ["Y", "8g", 0.2485, 0, 0], ["Pd", "8i", 0, 0, 0.1661], ["Cu", "8i", 0, 0, 0.3376], ["Cu", "16m", 0, 0.2434, 0.4184]], "relaxed_in": "r²SCAN", "starting_structure": "a calculated one from the Alexandria database"}, "values": {"unscreened_plasma_energy_of_free_electrons_eV": 4.75, "least_unscreened_plasma_energy_over_polarisations_eV": 4.04, "polarisation_of_plasmon_and_onset": "along c", "lowest_plasmon_eV": 11.86, "interband_onset_eV": null, "reflectance_percent": {"450 nm": 47, "550 nm": 48, "633 nm": 68, "650 nm": 70}, "permittivity_at_633_nm": {"ε1": -8.6, "ε2": 8.7}, "dip_in_reflectance": {"wavelength_nm": 490, "reflectance_percent": 46}, "interband_ε2": {"0.5 eV": 52, "0.75 eV": 49, "1 eV": 45, "1.25 eV": 27, "1.5 eV": 19, "2 eV": 8.1, "3 eV": 11, "5 eV": 4.7}, "plasmonic_quality_−ε1/ε2_at_633_nm": 0.98, "colour_CIELAB": {"L*": 77, "a*": 11, "b*": 5, "C*": 12}, "sunlight_absorbed_by_an_opaque_piece_percent": 34, "daylight_through_a_10_nm_film_percent": 42, "width_of_hyperbolic_range_eV": 0.0, "absorption_of_a_small_sphere_in_water_um2_per_um3": {"400 to 700 nm": 24, "700 to 1350 nm": 4.0}, "mean_interband_ε2_from_800_to_2500_nm": 38}, "ground_state": {"method": "r²SCAN", "program": "dft", "energy_above_hull_meV_per_atom": 46, "magnetic_order": "none"}, "notes_on_the_results": {"notes": ["The free electrons' plasma energy is 4.75 eV (4.0 along a, 5.0 along b and 5.2 along c). The plasmon is given for light polarised along c, where the crystal conducts best. That polarisation's ε₁ first rises through zero at 7.34 eV, but with an ε₂ of 3.1 that is too damped to count as a plasmon. With such a loss a zero counts only if its width is under a fifth of its energy, and this one's width is 3.90 eV. The lowest zero that is sharp, or has little loss, is the plasmon at 11.86 eV.", "Up to 8 eV, the mean ε₂ of the transitions between bands has a local peak of 11 at 2.9 eV. For light polarised along c, the ε₂ of the transitions between bands is already over 1 at 0.3 eV, the lowest energy that is looked at, so no onset is given. A clear window, in which it stays under 1 just above the plasmon, is looked for only where the plasmon lies under 5 eV.", "At 633 nm, by axis, ε is −7.2 + 13i along a, −8.9 + 6.0i along b and −9.6 + 6.8i along c. Depending on the polarisation, it reflects 60% along a, 72% along b and 72% along c, a contrast of 11 points by the unrounded values.", "The absorption of a small sphere of it in water has no strong, clear peak between 0.5 and 5 eV, but rises to 96 μm² per μm³ by 5 eV. The sphere's plasmon needs ε₁ near −3.5 and a small ε₂.", "From 2.57 eV to 2.70 eV, ε₁ is negative for one polarisation and positive for another, and that is the widest of several such stretches. But to count as hyperbolic it has to be larger in size than ε₂ in both, and no such range is 0.05 eV wide. Within that stretch it comes nearest at 2.60 eV, where ε is 0.13 + 10i along a, −1.9 + 11i along b and −2.3 + 11i along c."]}, "run_times": {"this_property": ["r²SCAN single point with independent-particle optics (12 atoms, 252 k-points, 195 bands, k·p interpolation between the k-points): 5.4 min on 4 vCPUs (Intel Xeon)."]}}